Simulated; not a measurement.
{"formula": "Y2CuP2O", "space_group": "C2/m", "property": "lattice thermal conductivity", "of": {"temperature_K": 600}, "method": {"name": "the phonons' Boltzmann equation with three-phonon, four-phonon and isotope scattering but none by electrons, and wave-like tunnelling between branches, on forces from r²SCAN", "program": "The DFT code, phono3py 4.13 and FourPhonon 1.3, with our own scripts for the force constants", "known_error": "In our test of r²SCAN near 300 K on 7 crystals with such strongly damped phonons, it was typically a factor of 1.4 from the measured value, and mostly too low. None of those was a metal or a magnet, or held hydrogen."}, "notes": ["The crystal is taken as perfectly ordered, and any mixing of its elements on one kind of site, as in a solid solution, would usually lower the conductivity, and greatly if their masses differ widely.", "The conductivity is a mean over directions, for the perfect lattice as it is at 0 K, whether or not that survives to this temperature.", "The force constants were fitted to the forces in 118 randomly displaced supercells, without the long-range forces of Born charges, for which the crystal's gap in r²SCAN is too narrow.", "The strongest bonds set the cubic forces' share, which says little of a loosely held atom.", "The carriers' medians are weighted by the heat that each mode carries, and that of the free path needn't be the product of the other two. These medians follow whichever modes still carry the heat, so more scattering can raise them.", "Branches are counted from the lowest at each wavevector.", "The phonons' mesh has 750 wavevectors, and a listed mode's share of the heat is that of all its equivalent wavevectors together. The modes nearest Γ also stand for the longer waves that the mesh misses, so their shares, and those of the lowest frequencies, depend on the mesh. The four-phonon rates are sampled at random, so the lifetime and share of a mode that is scattered mostly that way can be far off.", "Tunnelling between branches is in the conductivity, and is left out of the shares of the heat and of the medians.", "As calculated, the crystal has no gap, or one of under 0.1 eV. Heat that electrons carry, which is most of a good metal's, is left out, and so is their scattering of phonons.", "An element's sites are numbered in the order in which the structure lists them.", "The heat capacity and the diffusivity too are the vibrations' alone.", "Wavevectors q are in the reciprocal axes of the conventional cell.", "The remaining notes are on the crystal's structure and ground state.", "r²SCAN puts Cu's and Ag's filled d levels too high, so such a compound's gap is typically 0.6 to 1.1 eV too narrow, and can close."], "caution": "Some of these results are doubtful; see the notes after them.", "values": {"conductivity_W_per_m_K": 1.6, "conductivity_by_axis_W_per_m_K": {"a": 1.6, "b": 2.1, "c": 1.5}, "principal_conductivities_W_per_m_K": [1.1, 1.6, 2.1], "isotopically_pure_conductivity_W_per_m_K": 1.6, "conductivity_in_100_nm_grains_W_per_m_K": 1.3, "conductivity_by_axis_within_one_100_nm_grain_W_per_m_K": {"a": 1.2, "b": 1.8, "c": 1.2}, "frequency_below_which_heat_is_carried_in_100_nm_grains_cm-1": {"50%": 60, "90%": 229}, "percent_of_heat_by_the_lowest_three_branches_in_100_nm_grains": 63, "lattice_thermal_diffusivity_mm2_per_s": 0.7, "isochoric_heat_capacity_MJ_per_m3_K": 2.3, "heat_carriers": {"median_free_path_nm": 15, "median_speed_km_per_s": 2.8, "median_lifetime_ps": 4.1, "percent_of_heat_capacity_that_carries_half_the_heat": 0.5}, "frequency_below_which_heat_is_carried_cm-1": {"50%": 51, "90%": 212}, "percent_of_heat_by_frequency_cm-1": {"0 to 50": 49, "50 to 100": 26, "100 to 150": 10, "150 to 200": 5, "200 to 250": 5, "250 to 300": 2, "over 300": 4}, "percent_of_heat_by_branch": {"1": 21, "2": 31, "3": 18, "4": 4, "5": 2, "6": 1, "7 to 36": 22}, "modes_that_carry_the_most_heat": [{"branch": 2, "at": "q = (1/5, 0, 0)", "equivalent_wavevectors": 2, "frequency_cm-1": 23, "speed_km_per_s": 3.4, "lifetime_ps": 36, "percent_of_heat": 3.3}, {"branch": 3, "at": "q = (1/5, 1/15, 0)", "equivalent_wavevectors": 4, "frequency_cm-1": 47, "speed_km_per_s": 5.5, "lifetime_ps": 8.4, "percent_of_heat": 3.1}, {"branch": 2, "at": "q = (0, 1/15, 0)", "equivalent_wavevectors": 2, "frequency_cm-1": 22, "speed_km_per_s": 4.0, "lifetime_ps": 28, "percent_of_heat": 2.8}, {"branch": 2, "at": "q = (1/5, 1/15, 0)", "equivalent_wavevectors": 4, "frequency_cm-1": 31, "speed_km_per_s": 3.6, "lifetime_ps": 16, "percent_of_heat": 2.6}, {"branch": 2, "at": "q = (1/5, 0, −1/5)", "equivalent_wavevectors": 2, "frequency_cm-1": 25, "speed_km_per_s": 3.9, "lifetime_ps": 22, "percent_of_heat": 2.5}, {"branch": 3, "at": "q = (1/5, 0, 0)", "equivalent_wavevectors": 2, "frequency_cm-1": 37, "speed_km_per_s": 5.7, "lifetime_ps": 9.3, "percent_of_heat": 2.4}, {"branch": 2, "at": "q = (1/5, 1/15, −1/5)", "equivalent_wavevectors": 4, "frequency_cm-1": 29, "speed_km_per_s": 3.3, "lifetime_ps": 15, "percent_of_heat": 2.2}, {"branch": 1, "at": "q = (1/5, 0, 0)", "equivalent_wavevectors": 2, "frequency_cm-1": 17, "speed_km_per_s": 2.8, "lifetime_ps": 34, "percent_of_heat": 2.1}], "heat_capacity_weighted_anharmonic_linewidth_percent_of_frequency": 5.3, "cubic_forces_at_classical_thermal_displacements_percent_of_harmonic": 24, "four_phonon_percent_of_heat_carrying_phonons_scattering": 17, "tunnelling_percent_of_conductivity": 16}, "structure": {"cell": {"a": 14.441, "b": 3.992, "c": 10.129, "beta": 134.25}, "sites": [["Y", "4i", 0.1234, 0, 0.4422], ["Y", "4i", 0.175, 0, 0.1419], ["Cu", "4i", 0.3578, 0, 0.1116], ["P", "4i", 0.1497, 0, 0.7684], ["P", "4i", 0.4725, 0, 0.8656], ["O", "4i", 0.2848, 0, 0.439]], "relaxed_in": "r²SCAN", "starting_structure": "a guess, made by putting other elements into a known structure and scaling its cell"}, "ground_state": {"method": "r²SCAN", "program": "dft", "energy_above_hull_meV_per_atom": 34, "magnetic_order": "none"}, "notes_on_the_results": {"notes": ["The direction of the lowest principal value lies 11° from the normal to a and b.", "The conductivity would be 23% higher without four-phonon scattering, and 1% lower in the relaxation-time approximation.", "Our own correction for the longest sound waves, which phono3py's mesh samples poorly, gives 13% of the conductivity.", "The grains' walls are taken to scatter every phonon. The conductivity in grains includes 0.26 W/(m K) of tunnelling, which was calculated again with the walls' scattering added to the modes' widths. The values by axis within one grain include tunnelling.", "Tunnelling isn't calculated again for the mean values without four-phonon scattering and with one isotope of each element, but is held at 0.26 W/(m K).", "By the fitted force constants, the lowest optical mode at Γ is 78 cm⁻¹, with 78% of its kinetic energy on Cu and 15% on Y (13% on Y2); and the lowest mode of the waves that double the cell, at q = (1, 0, 1/2), is 48 cm⁻¹, with 61% of its kinetic energy on Y (34% on Y2 and 27% on Y1) and 24% on Cu. A mode can be low because its atoms are heavy, so these shares needn't show which atom is held most loosely.", "At 600 K its phonons are strongly damped. Heat then also shifts their frequencies, which is left out, and can change the value by a third or more.", "A separate calculation of its harmonic spectrum, by frozen waves, found no imaginary mode at its own wavevectors.", "The remaining notes are on the crystal's structure and ground state.", "The crystal's relaxation moved far from the starting structure."]}, "run_times": {"this_property": ["Drawing of randomly displaced supercells: 2 s on 4 vCPUs (AMD EPYC).", "r²SCAN single point, 122 runs: from 13 s (48 atoms, 24 k-points) to 90 s (60 atoms, 4×4×4 k-mesh) on 16 vCPUs, summing to 58 min.", "phono3py and FourPhonon, phonon Boltzmann transport with three-phonon scattering and randomly sampled four-phonon processes, after a fit of force constants to given forces (12 atoms, 750 three-phonon q-points): 10 min on 16 vCPUs (AMD EPYC).", "Together these used 18 vCPU-hours."]}}